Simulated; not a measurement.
{"formula": "Sr3Cu2O4Cl2", "space_group": "I4/mmm", "property": "a calculation that gave no result", "of": {"calculation": "magnetocrystalline anisotropy", "settings": {"functional": "r2SCAN", "self-consistent": false}}, "method": {"name": "magnetocrystalline anisotropy, for the crystal as relaxed in r²SCAN+U (U = 3 eV on Cu)", "program": "dft"}, "notes": ["The remaining notes are on the crystal's structure and ground state.", "In our tests on ten oxides and oxychlorides of divalent Cu, the gap in r²SCAN with a U missed measured ones by 0.4 eV on average, and was from 1.0 too narrow to 0.4 too wide.", "r²SCAN+U can choose the wrong magnetic order, or give one to a crystal that really has none."], "structure": {"cell": {"a": 3.95, "c": 22.615}, "sites": [["Sr", "2a", 0, 0, 0], ["Sr", "4e", 0, 0, 0.1499], ["Cu", "4e", 0, 0, 0.4252], ["O", "8g", 0, 0.5, 0.0761], ["Cl", "4e", 0, 0, 0.2977]], "relaxed_in": "r²SCAN+U (U = 3 eV on Cu)", "starting_structure": "a calculated one, made by putting other elements into a structure from the Materials Project or the Crystallography Open Database and relaxing it with the learned potential PET-OMat"}, "ground_state": {"method": "r²SCAN+U", "program": "dft", "energy_above_hull_meV_per_atom": 0, "magnetic_order": "antiferromagnetic"}, "notes_on_the_results": {"notes": ["The anisotropy is not settled, since the spins' response to spin–orbit coupling could not be solved in second variation. Self-consistent runs, which don't need that response, weren't made."]}, "run_times": {"this_calculation": ["r²SCAN single point with force-theorem magnetic anisotropy, stopped by an error (22 atoms, 60 k-points, spin-polarised): 1.7 min on 16 vCPUs (Intel Xeon).", "r²SCAN single point (22 atoms, 60 k-points, spin-polarised): 38 s on 16 vCPUs (Intel Xeon).", "pymatgen, Ewald sums of magnetic dipoles: 2 s on 4 vCPUs (Intel Xeon).", "Together these used 37 vCPU-minutes."]}}